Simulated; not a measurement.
{"series": "A molecule parts over two of the surface's atoms (the proton's relay: none; the surface: bare wurtzite ZnO(10-10); the atoms to which its halves are drawn: Zn and O)", "what_changes": "the etchant", "about": "These values are gathered from the members' own records, and the series may have further members that aren't given here. A pair of members is compared in the methods that have both. The methods disagree on it if two put it in opposite orders, each by more than any stated margin, and it's otherwise too close to tell if one is within that margin. Signs are counted likewise. A percentage is null where the mean size is within the margin. Agreement between methods doesn't show that they're right.", "quantities": [{"quantity": "the largest rise on the whole way from the reactants to the products, any desorption included, in eV", "methods_and_checks": ["Plane-wave PAW DFT on slabs in VASP 6.6.1, with no zero-point terms. A learned potential proposed the structures, r²SCAN+rVV10 converged them, and any other method is a single point on those. This sort of step hasn't been checked against measurements. Where 17 saddles from the same search were set against experiments, mostly for small molecules on silicon and metals, r²SCAN+rVV10's energy from the gas was off by 0.38 eV on average (70% of their mean size), and too low in 16. These checks, and any counts of repeated searches, are from calculations in our DFT code, another code. The quickest 26 of 28 steps that were searched afresh in both codes had the same sort of outcome, though in one a search found only a part of the path. Their r²SCAN+rVV10 barriers and other energies differed by a mean 0.018 eV (under 2%), and by at most 0.05 eV but for two reaction energies (0.13 and 0.28 eV), whose searches probably found different products. The other 2 weren't compared. RPBE has no dispersion term, so can put a state that dispersion binds, as it does a large adsorbed molecule, far too high. The methods' agreement is therefore also counted without it."], "members": [{"member": "HBr", "note": "No saddle was found.", "r²SCAN+rVV10": 0.0}, {"member": "HCl", "note": "No saddle was found.", "r²SCAN+rVV10": 0.0}, {"member": "HF", "note": "No saddle was found.", "r²SCAN+rVV10": 0.0}]}, {"quantity": "the reaction energy, in eV", "methods_and_checks": ["Plane-wave PAW DFT on slabs in VASP 6.6.1, with no zero-point terms. A learned potential proposed the structures, r²SCAN+rVV10 converged them, and any other method is a single point on those. This sort of step hasn't been checked against measurements. Where 17 saddles from the same search were set against experiments, mostly for small molecules on silicon and metals, r²SCAN+rVV10's energy from the gas was off by 0.38 eV on average (70% of their mean size), and too low in 16. These checks, and any counts of repeated searches, are from calculations in our DFT code, another code. The quickest 26 of 28 steps that were searched afresh in both codes had the same sort of outcome, though in one a search found only a part of the path. Their r²SCAN+rVV10 barriers and other energies differed by a mean 0.018 eV (under 2%), and by at most 0.05 eV but for two reaction energies (0.13 and 0.28 eV), whose searches probably found different products. The other 2 weren't compared. RPBE has no dispersion term, so can put a state that dispersion binds, as it does a large adsorbed molecule, far too high. The methods' agreement is therefore also counted without it."], "members": [{"member": "HBr", "note": "Its path ends as Br (on 1 Zn) + H (on 1 O). It's to the lowest product found, which is at another bond or site than the path. The path's own is -2.29 eV in r²SCAN+rVV10.", "r²SCAN+rVV10": -2.45, "HSE06-D3(BJ)": -2.52, "rev-vdW-DF2": -2.21, "RPBE": -1.83}, {"member": "HCl", "note": "Its path ends as Cl (on 1 Zn) + H (on 1 O). It's to the lowest product found, which is at another bond or site than the path. The path's own is -2.08 eV in r²SCAN+rVV10.", "r²SCAN+rVV10": -2.23, "HSE06-D3(BJ)": -2.23, "rev-vdW-DF2": -1.98, "RPBE": -1.62}, {"member": "HF", "note": "Its path ends as F (on 1 Zn) + H (on 1 O).", "r²SCAN+rVV10": -1.55, "HSE06-D3(BJ)": -1.47, "rev-vdW-DF2": -1.38, "RPBE": -1.1}], "agreement": {"margin": 0.03, "all methods but RPBE": {"on_each_member's_sign": {"agree": 3, "disagree": 0}, "on_each_pair's_order": {"agree": 3, "disagree": 0}}, "all methods": {"on_each_member's_sign": {"agree": 3, "disagree": 0}, "on_each_pair's_order": {"agree": 3, "disagree": 0}}, "HSE06-D3(BJ) against r²SCAN+rVV10": {"on_each_member's_sign": {"agree": 3, "disagree": 0}, "on_each_pair's_order": {"agree": 3, "disagree": 0}, "mean_difference": 0.00333, "mean_absolute_difference_as_percent_of_the_mean_size": 2.4, "mean_absolute_difference_in_changes_between_members_as_percent_of_their_mean_size": 16.7}, "rev-vdW-DF2 against r²SCAN+rVV10": {"on_each_member's_sign": {"agree": 3, "disagree": 0}, "on_each_pair's_order": {"agree": 3, "disagree": 0}, "mean_difference": 0.22, "mean_absolute_difference_as_percent_of_the_mean_size": 10.6, "mean_absolute_difference_in_changes_between_members_as_percent_of_their_mean_size": 8.9}, "RPBE against r²SCAN+rVV10": {"on_each_member's_sign": {"agree": 3, "disagree": 0}, "on_each_pair's_order": {"agree": 3, "disagree": 0}, "mean_difference": 0.56, "mean_absolute_difference_as_percent_of_the_mean_size": 27.0, "mean_absolute_difference_in_changes_between_members_as_percent_of_their_mean_size": 18.9}}}]}